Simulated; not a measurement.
{"formula": "Ba3ThSe7", "space_group": "Imm2", "property": "the gap in a hybrid made for molecules, with unscreened exchange at long range", "method": {"name": "a long-range corrected hybrid, starting from the crystal as relaxed in r²SCAN+rVV10", "program": "dft", "settings": {"hybrid": "LC-wPBE"}, "run_in": "LC-ωPBE", "as_run": ["The DFT code calculated the crystal as relaxed in r²SCAN+rVV10, with no atom moved, in LC-ωPBE, which has no exact exchange at short range and 100% at long range, on PBE."], "in_general": "CAM-B3LYP (Yanai et al., 2004) and LC-ωPBE (Vydrov and Scuseria, 2006) lack a crystal's screening. Spin–orbit coupling and zero-point motion are left out. Allowing for those, in our tests CAM-B3LYP's gaps were 1 to 3 eV too wide in semiconductors and main-group oxides, and LC-ωPBE's 4 to 5, reaching 5 and 7 with partly filled d shells. CAM-B3LYP was within about 1 eV in alkali halides and alkaline-earth fluorides. The DFT code gives the levels and the moments. Our own scripts find the band edges, taking levels between the k-mesh's points from a like hybrid of shorter range."}, "notes": ["The DFT code calculated the crystal as relaxed in r²SCAN+rVV10, with no atom moved, in LC-ωPBE, which has no exact exchange at short range and 100% at long range, on PBE."], "structure": {"cell": {"a": 5.825, "b": 12.484, "c": 9.534}, "sites": [["Ba", "2a", 0, 0, 0], ["Ba", "4d", 0, 0.2605, 0.2917], ["Th", "2b", 0, 0.5, 0.9072], ["Se", "2a", 0, 0, 0.3493], ["Se", "4c", 0.2955, 0, 0.699], ["Se", "4d", 0, 0.2664, 0.9479], ["Se", "4d", 0, 0.4046, 0.6113]], "relaxed_in": "r²SCAN+rVV10", "starting_structure": "a calculated one from the Materials Project"}, "values": {"band_gap_by_LC-ωPBE_in_eV": 6.57}, "notes_on_the_results": {"notes": ["Band gap (LC-ωPBE): 6.57 eV, indirect, from a point near k = (0.51, 0, 0) to the zone-boundary point k = (0.5, 0.5, 0). At their nearest, the two edges' k-points lie 0.25 Å⁻¹ apart. The least direct gap is 6.60 eV, at a point near k = (0.51, 0, 0). r²SCAN+rVV10's own gap is 1.18 eV, and its least direct gap is 1.19 eV. Here k is in the reciprocal axes of the conventional cell."]}, "run_times": {"this_calculation": ["LC-ωPBE single point (11 atoms, 45 k-points): 2.4 min on 16 vCPUs (AMD EPYC).", "The DFT code, double-range-separated hybrid single point with band energies (11 atoms, 45 k-points, bands at 8 k-points): 3.5 min on 16 vCPUs (AMD EPYC).", "Together these used 95 vCPU-minutes."]}}